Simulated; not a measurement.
{"formula": "Sr2Ag4Zn3In", "space_group": "P-4m2", "property": "optical response and colour of a metal", "method": {"name": "r²SCAN", "program": "dft", "known_error": "In our tests on 21 metals, its reflectance near 633 nm missed the measured one by 4 percentage points in the median, but by 19 to 28 in copper, TiN and AuAl₂, and in an earlier test by 38 in VN."}, "notes": ["The spectrum is that of independent particles, without local fields or spin–orbit coupling. The free electrons' damping isn't calculated, but taken as 0.1 eV. The transitions between bands are smeared by 0.1 eV, and their lifetimes, which would smooth peaks and dips, are left out.", "A reflectance is a flat surface's at normal incidence, and the colour is that of its mirror reflection in daylight. They and ε are means over polarisations. The film is free-standing and has that mean ε, and the sunlight is AM1.5G. The sphere is far smaller than the wavelength, and a value for a range is a mean over photon energy.", "r²SCAN puts the filled d bands of Ag too high, so any transitions from them begin too low, in a true metal by some tenths of an eV.", "The lowest plasmon is taken as the first energy at which ε₁ rises through zero with an ε₂ under 2, or under 5 if that zero is sharp. The strongest peak of energy loss can lie far higher. Over 8 eV ε₁ often grazes zero, so the plasmon can be many eV wide, and another zero could have counted. Its energy hasn't been tested against measurement."], "values": {"unscreened_plasma_energy_of_free_electrons_eV": 5.25, "least_unscreened_plasma_energy_over_polarisations_eV": 4.39, "polarisation_of_plasmon_and_onset": "across c", "lowest_plasmon_eV": 8.71, "interband_onset_eV": null, "reflectance_percent": {"450 nm": 74, "550 nm": 81, "633 nm": 82, "650 nm": 82}, "permittivity_at_633_nm": {"ε1": -19, "ε2": 10}, "interband_ε2": {"0.5 eV": 85, "0.75 eV": 55, "1 eV": 37, "1.25 eV": 30, "1.5 eV": 20, "2 eV": 9.0, "3 eV": 3.1, "5 eV": 3.7}, "plasmonic_quality_−ε1/ε2_at_633_nm": 1.9, "colour_CIELAB": {"L*": 92, "a*": -1, "b*": 5, "C*": 5}, "sunlight_absorbed_by_an_opaque_piece_percent": 21, "daylight_through_a_10_nm_film_percent": 38, "width_of_hyperbolic_range_eV": 0.0, "absorption_of_a_small_sphere_in_water_um2_per_um3": {"400 to 700 nm": 25, "700 to 1350 nm": 2.9}, "mean_interband_ε2_from_800_to_2500_nm": 41}, "structure": {"cell": {"a": 4.465, "c": 11.299}, "sites": [["Sr", "2g", 0, 0.5, 0.2415], ["Ag", "1a", 0, 0, 0], ["Ag", "1b", 0.5, 0.5, 0], ["Ag", "2g", 0, 0.5, 0.6471], ["Zn", "1c", 0.5, 0.5, 0.5], ["Zn", "2g", 0, 0.5, 0.877], ["In", "1d", 0, 0, 0.5]], "relaxed_in": "r²SCAN", "starting_structure": "a calculated one from the Alexandria database"}, "ground_state": {"method": "r²SCAN", "program": "dft", "energy_above_hull_meV_per_atom": 56, "magnetic_order": "none"}, "notes_on_the_results": {"notes": ["The free electrons' plasma energy is 5.25 eV (5.6 across c and 4.4 along c). The plasmon is given for light polarised across c, where the crystal conducts best. With the transitions between bands, the lowest plasmon lies at 8.71 eV, where that polarisation's ε₁ rises through zero and ε₂, with the free electrons' part, is 1.4. By axis, the lowest plasmons are: none under 8 eV across c and 3.60 eV along c.", "Up to 8 eV, the mean ε₂ of the transitions between bands has a local peak of 4.0 at 5.2 eV. For light polarised across c, the ε₂ of the transitions between bands is already over 1 at 0.3 eV, the lowest energy that is looked at, so no onset is given. A clear window, in which it stays under 1 just above the plasmon, is looked for only where the plasmon lies under 5 eV.", "At 633 nm, depending on the polarisation, it reflects 80% across c and 84% along c, a contrast of 4 points.", "Between 0.5 and 5 eV, a small sphere of it in water absorbs with its most prominent peak at 3.47 eV, where its cross-section for each volume is 129 μm² per μm³ and ε is −3.6 + 2.4i for the polarisation that absorbs most. The sphere's plasmon needs ε₁ near −3.5 and a small ε₂.", "From 3.60 eV to 3.93 eV, ε₁ is negative for one polarisation and positive for another. But to count as hyperbolic it has to be larger in size than ε₂ in both, and no such range is 0.05 eV wide. Within that stretch it comes nearest at 3.68 eV, where ε is −2.4 + 2.5i across c and 0.72 + 3.3i along c."]}, "run_times": {"this_property": ["r²SCAN single point with independent-particle optics (10 atoms, 256 k-points, 128-point k-mesh for the optics, 152 bands, k·p interpolation between the k-points): 2.8 min on 4 vCPUs (AMD EPYC)."]}}